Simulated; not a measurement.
{"formula": "CaPb2TeO6", "space_group": "P2_1/c", "property": "electric field gradients and quadrupole couplings", "method": {"name": "r²SCAN", "program": "dft", "known_error": "In our tests on 74 crystals, 83 quadrupole couplings of various elements lay typically 10% from the measured ones, and within 25% four times in five, though small ones can be far off."}, "notes": ["The gradients are for atoms at rest. Vzz is the tensor's principal value of largest size. A coupling is the size of eQVzz/h, for the isotope's tabulated quadrupole moment Q (Stone, IAEA, INDC(NDS)-0833, 2021). A site's number counts its element's sites in the structure's order.", "Spin–orbit coupling is left out, which can move the gradients at and beside Pb and Te. In our tests it moved some heavy elements' by next to nothing, and Bi's in Bi₂Se₃ by over half.", "We haven't compared a gradient at Pb with measurement, so the known error doesn't cover it.", "The remaining notes are on the crystal's structure and ground state.", "The gap in r²SCAN is typically 20 to 30% too narrow, by our tests.", "With spin–orbit coupling a gap in r²SCAN is usually too narrow, so it needn't be nearer the real one than the gap without."], "values": {"sites": {"Ca": {"Vzz_1e21_V_per_m2": -1.88, "asymmetry": 0.34, "isotope": "43Ca", "quadrupole_coupling_size_MHz": 1.85, "highest_NQR_line_MHz": 0.393}, "Pb": {"Vzz_1e21_V_per_m2": -12.3, "asymmetry": 0.62}, "Te": {"Vzz_1e21_V_per_m2": -4.06, "asymmetry": 0.11}, "O1": {"Vzz_1e21_V_per_m2": 8.95, "asymmetry": 0.32, "Vzz_axis": "towards a neighbouring Te", "isotope": "17O", "quadrupole_coupling_size_MHz": 5.54, "highest_NQR_line_MHz": 1.63}, "O2": {"Vzz_1e21_V_per_m2": 10.2, "asymmetry": 0.39, "Vzz_axis": "towards a neighbouring Te", "isotope": "17O", "quadrupole_coupling_size_MHz": 6.29, "highest_NQR_line_MHz": 1.84}, "O3": {"Vzz_1e21_V_per_m2": 9.07, "asymmetry": 0.28, "Vzz_axis": "towards a neighbouring Te", "isotope": "17O", "quadrupole_coupling_size_MHz": 5.62, "highest_NQR_line_MHz": 1.66}}}, "structure": {"cell": {"a": 5.69, "b": 6.109, "c": 10.125, "beta": 124.31}, "sites": [["Ca", "2a", 0, 0, 0], ["Pb", "4e", 0.2249, 0.0536, 0.7292], ["Te", "2d", 0.5, 0, 0.5], ["O", "4e", 0.2147, 0.1854, 0.4907], ["O", "4e", 0.2524, 0.7557, 0.4566], ["O", "4e", 0.3234, 0.0423, 0.273]], "relaxed_in": "r²SCAN", "starting_structure": "a calculated one from the Alexandria database"}, "ground_state": {"method": "r²SCAN", "program": "dft", "energy_above_hull_meV_per_atom": 9, "magnetic_order": "none"}, "notes_on_the_results": {"notes": ["By Löwdin's projections, O1's p orbital along the axis of Vzz holds 1.52 electrons, and the two across it 1.76 each on average; O2's p orbital along the axis of Vzz holds 1.50 electrons, and the two across it 1.78 each on average; O3's p orbital along the axis of Vzz holds 1.52 electrons, and the two across it 1.76 each on average. These counts move charge from anions to cations, so they compare only between sites with like neighbours, and to about 0.03 electron. In our tests such counts followed large changes of a gradient, but not always those of about 10%.", "The remaining notes are on the crystal's structure and ground state.", "The crystal lies 9 meV per atom above another structure of this formula, one from OQMD in space group P2_1/c too but with its atoms arranged differently."]}, "run_times": {"this_property": ["r²SCAN single point with electric field gradients (20 atoms, 140 k-points): 13 s on 16 vCPUs (Intel Xeon).", "r²SCAN single point (20 atoms, 140 k-points): 15 s on 16 vCPUs (Intel Xeon).", "Together these used 7.5 vCPU-minutes."]}}